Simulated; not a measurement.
{"conductor": "Ir (fcc)", "boundary": "Σ9 (5 5 11)/(1 1 13)[1-10] asymmetric tilt boundary", "disorientation_deg": 38.9, "series": ["The resistance of grain boundaries in Ir (fcc): the misorientation of the (114) twin, on other planes through [1-10]", "The resistance of the Σ9 (5 5 11)/(1 1 13)[1-10] asymmetric tilt boundary in cubic conductors"], "method": "Landauer transmission at zero bias between two semi-infinite perfect crystals, from plane-wave PAW DFT in our DFT code, in r²SCAN, PBEsol, LAK (the meta-GGA of Lebeda, Aschebrock and Kümmel) and PBEsol+SOC (with spin–orbit coupling), all on one structure. The junction's potential comes from a slab of 192 atoms, with about 15 Å or more of each crystal, k-points that span 38 Å or more, a Gaussian smearing of 0.1 eV and no search for lower electronic states. Each crystal's potential comes from a bulk run of its own. The plane waves fade out smoothly around 570 eV in r²SCAN, 330 eV in PBEsol, 570 eV in LAK and 330 eV in PBEsol+SOC. The conductance per area, G, is averaged over the electrons' energies at 300 K, with the atoms at rest, and is summed over 317 inequivalent k-points in r²SCAN, which the program refined. With G₁ and G₂ the perfect crystals' ballistic conductances, the specific resistance is 1/G − (1/G₁ + 1/G₂)/2, a formula that takes the arriving electrons' directions to be randomised. 1 fΩ m² is 10⁻¹⁵ Ω m². In r²SCAN, PBEsol, LAK and PBEsol+SOC we left out the program's second self-consistent run, at 300 K and on refined k-points.", "structure_found_by": "The clean boundary is flat, ordered and at 0 K. 2,421 trials on interatomic potentials, ranked by the learned potential PET-MAD, proposed its forms. r²SCAN relaxed the best in a periodic bicrystal, whose boundaries are about 15 Å apart, and this is the lowest that ended soundly, or the simplest that ties with it. It was then set between two perfect crystals at r²SCAN's lattice, which were held at the offset of that bicrystal's grains, and r²SCAN relaxed the 27 Å between them again, in a slab with about 7 Å or more of each.", "tests": "On 15 ordered grain boundaries in 11 conductors, 25 Å of each crystal in the slab changed the resistance by at most 0.5%. Relaxing a region about 10 Å thicker around each of those boundaries changed its resistance by at most 2%. As a second code, SIESTA with TBtrans repeated 200 of our smaller ordered boundaries in PBEsol, on the same structures and by the same formula. Of those, 95 had a guest, and 183 were drawn at random. It gave no result on 2 more. Our DFT code's whole resistance differed from SIESTA's by a median 1.3%, and by at most 20%.", "lab_check": "This method missed its lab check. As a share of what measured polycrystals show for each boundary crossed, which is itself uncertain by up to twofold, the median resistance of clean coincidence boundaries was about 90% in Al, 20% in Cu and 20% in Ni. Against less certain measurements it was about 50% in Au and 80% in Mo. Aluminium's coherent twin resisted 9 times as much as in its one measurement, in each of two programs. Earlier studies by this method missed too, as real boundaries in bulk metals resisted more than the calculated ones.", "doubts": ["Some of these results are doubtful; see the notes after them."], "results": {"r²SCAN": {"specific_resistance_fOhm_m2": 0.567, "conductance_per_fOhm_m2": 0.9395, "perfect_crystal's_ballistic_conductance_per_fOhm_m2": {"lower grain": 2.0, "upper grain": 2.02}, "percent_of_channels_reflected": {"lower grain": 53.1, "upper grain": 53.5}, "percent_that_must_reflect_for_want_of_a_channel_at_the_same_wavevector_of_this_cell": {"lower grain": 4.0, "upper grain": 5.0}, "program's_estimate_of_the_k_sum's_error_in_the_conductance_percent": 0.8}, "PBEsol": {"specific_resistance_fOhm_m2": 0.559, "conductance_per_fOhm_m2": 0.9515, "perfect_crystal's_ballistic_conductance_per_fOhm_m2": {"lower grain": 2.02, "upper grain": 2.04}, "percent_of_channels_reflected": {"lower grain": 53.0, "upper grain": 53.4}, "percent_that_must_reflect_for_want_of_a_channel_at_the_same_wavevector_of_this_cell": {"lower grain": 4.0, "upper grain": 5.0}, "program's_estimate_of_the_k_sum's_error_in_the_conductance_percent": 0.8}, "LAK": {"specific_resistance_fOhm_m2": 0.587, "conductance_per_fOhm_m2": 0.9156, "perfect_crystal's_ballistic_conductance_per_fOhm_m2": {"lower grain": 1.97, "upper grain": 1.99}, "percent_of_channels_reflected": {"lower grain": 53.6, "upper grain": 54.0}, "percent_that_must_reflect_for_want_of_a_channel_at_the_same_wavevector_of_this_cell": {"lower grain": 4.0, "upper grain": 5.0}, "program's_estimate_of_the_k_sum's_error_in_the_conductance_percent": 0.8}, "PBEsol+SOC": {"specific_resistance_fOhm_m2": 0.601, "conductance_per_fOhm_m2": 0.8907, "perfect_crystal's_ballistic_conductance_per_fOhm_m2": {"lower grain": 1.91, "upper grain": 1.93}, "percent_of_channels_reflected": {"lower grain": 53.4, "upper grain": 53.7}, "percent_that_must_reflect_for_want_of_a_channel_at_the_same_wavevector_of_this_cell": {"lower grain": 5.0, "upper grain": 5.0}, "program's_estimate_of_the_k_sum's_error_in_the_conductance_percent": 0.8}}, "range_across_methods_as_percent_of_their_mean": 7.4, "resistivity_that_one_such_boundary_across_a_line_every_10_nm_would_add_uOhm_cm": {"r²SCAN": 5.67, "PBEsol": 5.59, "LAK": 5.87, "PBEsol+SOC": 6.01}, "copper_calculated_likewise": {"boundary": "Σ9 (5 5 11)/(1 1 13)[1-10] asymmetric tilt boundary", "specific_resistance_fOhm_m2": {"r²SCAN": 0.124, "PBEsol": 0.124, "LAK": 0.128}, "this_boundary's_over_that": {"r²SCAN": 4.6, "PBEsol": 4.5, "LAK": 4.6}}, "the_boundary": {"about": "In r²SCAN, for the clean boundary in the periodic bicrystal. A bond joins atoms within 3.28 Å. An atom is disturbed if its neighbours lie, as a root mean square, over a tenth of the shortest bond from their places in either grain.", "lattice_constants_A": [3.845, 3.845, 3.845], "energy_J_m2": 1.435, "excess_volume_A3_per_A2": 0.21, "repeat's_area_A2": 48.3, "the_boundary's_plane_is": "no mirror or glide plane", "disturbed_atoms_per_nm2": 39.3, "net_bonds_missing_per_nm2": 22.8, "shortest_distances_A": {"bicrystal": {"Ir–Ir": 2.57}, "bulk": {"Ir–Ir": 2.72}}}, "its_electrons": {"method": "r²SCAN", "percent_reflected_at_0.15_eV_below_the_Fermi_level_at_it_and_0.15_eV_above": [54, 53, 53], "least_and_most_Bader_charge_e": {"between_the_crystals": {"Ir": [-0.03, 0.03]}, "in_the_lower_crystal": {"Ir": 0.0}}}, "structure": {"repeat_in_the_plane_A": [[2.7188, 0.0, 0.0], [-1.3594, 17.7765, 0.0]], "lower_crystal": {"fills_the_heights_below_A": 0.755, "vectors_A": [[-2.7188, 0.0, 0.0], [1.3594, -17.7765, 0.0], [0.0, -6.6532, 0.294]], "atoms_A": [["Ir", 1.359, 0.0, 6.783]]}, "atoms_between_A": [["Ir", 0.0, 8.623, 0.908], ["Ir", 0.0, 1.971, 1.206], ["Ir", 1.359, 13.095, 1.489], ["Ir", 1.359, 6.439, 1.785], ["Ir", 0.0, 17.57, 2.083], ["Ir", 0.0, 10.913, 2.369], ["Ir", 0.0, 4.261, 2.673], ["Ir", 1.359, 15.39, 2.953], ["Ir", 1.359, 8.731, 3.254], ["Ir", 1.359, 2.084, 3.563], ["Ir", 0.0, 13.205, 3.833], ["Ir", 0.0, 6.548, 4.139], ["Ir", 1.359, 17.684, 4.443], ["Ir", 1.359, 11.023, 4.726], ["Ir", 1.359, 4.372, 5.043], ["Ir", 0.0, 15.502, 5.301], ["Ir", 0.0, 8.841, 5.602], ["Ir", 0.0, 2.197, 5.92], ["Ir", 1.359, 13.316, 6.167], ["Ir", 1.359, 6.658, 6.487], ["Ir", 1.359, 0.019, 6.801], ["Ir", 0.0, 11.13, 7.083], ["Ir", 0.0, 4.481, 7.41], ["Ir", 1.359, 15.612, 7.642], ["Ir", 1.359, 8.938, 7.95], ["Ir", 1.359, 2.304, 8.291], ["Ir", 0.0, 13.421, 8.498], ["Ir", 0.0, 6.759, 8.845], ["Ir", 0.0, 0.135, 9.163], ["Ir", 1.359, 11.238, 9.425], ["Ir", 1.359, 4.584, 9.77], ["Ir", 0.0, 15.732, 9.961], ["Ir", 0.0, 9.046, 10.284], ["Ir", 0.0, 2.408, 10.65], ["Ir", 1.359, 13.535, 10.828], ["Ir", 1.359, 6.831, 11.199], ["Ir", 1.359, 0.248, 11.573], ["Ir", 0.0, 11.387, 11.785], ["Ir", 0.0, 4.664, 12.183], ["Ir", 1.359, 15.881, 12.248], ["Ir", 1.359, 9.218, 12.613], ["Ir", 1.359, 2.468, 13.022], ["Ir", 0.0, 13.723, 13.084], ["Ir", 0.0, 7.004, 13.468], ["Ir", 0.0, 0.267, 14.056], ["Ir", 0.0, 10.692, 14.416], ["Ir", 1.359, 15.405, 14.772], ["Ir", 0.0, 3.897, 14.844], ["Ir", 1.359, 12.796, 15.146], ["Ir", 1.359, 8.576, 15.202], ["Ir", 1.359, 5.966, 15.522], ["Ir", 1.359, 1.914, 15.964], ["Ir", 0.0, 17.082, 16.317], ["Ir", 0.0, 14.381, 16.815], ["Ir", 0.0, 11.592, 17.062], ["Ir", 0.0, 8.968, 17.39], ["Ir", 0.0, 3.544, 17.699], ["Ir", 0.0, 6.281, 17.686], ["Ir", 0.0, 0.855, 18.099], ["Ir", 1.359, 15.968, 18.47], ["Ir", 1.359, 13.211, 18.807], ["Ir", 1.359, 10.522, 19.11], ["Ir", 1.359, 7.827, 19.391], ["Ir", 1.359, 5.071, 19.594], ["Ir", 1.359, 2.425, 19.857], ["Ir", 0.0, 17.516, 20.202], ["Ir", 0.0, 14.792, 20.518], ["Ir", 0.0, 12.084, 20.863], ["Ir", 0.0, 9.38, 21.163], ["Ir", 0.0, 6.658, 21.408], ["Ir", 0.0, 3.969, 21.668], ["Ir", 0.0, 1.299, 21.946], ["Ir", 1.359, 16.365, 22.27], ["Ir", 1.359, 13.661, 22.594], ["Ir", 1.359, 10.945, 22.908], ["Ir", 1.359, 8.224, 23.184], ["Ir", 1.359, 5.521, 23.461], ["Ir", 1.359, 2.835, 23.748], ["Ir", 1.359, 0.149, 24.032], ["Ir", 0.0, 15.224, 24.34], ["Ir", 0.0, 12.516, 24.649], ["Ir", 0.0, 9.797, 24.945], ["Ir", 0.0, 7.089, 25.228], ["Ir", 0.0, 4.391, 25.519], ["Ir", 0.0, 1.695, 25.808], ["Ir", 1.359, 16.775, 26.102], ["Ir", 1.359, 14.073, 26.403], ["Ir", 1.359, 11.362, 26.694], ["Ir", 1.359, 8.654, 26.989], ["Ir", 1.359, 5.951, 27.277]], "upper_crystal": {"fills_the_heights_above_A": 27.429, "vectors_A": [[2.7188, 0.0, 0.0], [-1.3594, 17.7765, 0.0], [0.0, -2.7029, 0.294]], "atoms_A": [["Ir", 2.719, 6.685, 21.402]]}}, "notes_on_the_results": {"doubts": ["In the transmission's longer slab r²SCAN leaves a force of 0.13 eV/Å on a relaxed atom."]}, "run_times": ["r²SCAN relaxation between two leads, in our DFT code (138 atoms): 26 s on one H200.", "r²SCAN transmission in our DFT code (192 atoms): 8,302 s on 32 vCPUs (Intel Xeon).", "PBEsol transmission in our DFT code (192 atoms): 5,627 s on 32 vCPUs (Intel Xeon).", "LAK transmission in our DFT code (192 atoms): 8,636 s on 32 vCPUs (Intel Xeon).", "PBEsol+SOC transmission in our DFT code, in which at least one calculation stopped for want of memory: 538 s on 32 vCPUs (AMD EPYC).", "PBEsol+SOC transmission in our DFT code (192 atoms): 1,162 s on one H100."]}